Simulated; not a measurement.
{"formula": "SbS2", "space_group": "C2/m", "property": "Mössbauer parameters", "of": {"nucleus": "121Sb"}, "method": {"name": "r²SCAN+rVV10", "program": "dft", "known_error": "In our tests its isomer shifts missed 16 measured ones by 0.5 mm/s on average, and its quadrupole couplings missed 83 measured ones of various elements, three of them Sb's, by 10% in the median."}, "notes": ["The parameters are for atoms at rest. Velocities are for the γ ray of 37.13 keV. The coupling is eQVzz, for the ground level's tabulated quadrupole moment Q of −543 mb (Stone, IAEA, INDC(NDS)-0833, 2021). A site's number counts its element's sites in the structure's order.", "The isomer shift is against InSb, from the density at the nucleus by a straight line that is fitted to the measured shifts of 16 sites. In our tests that line put InSb itself at +0.47 mm/s, and not at zero. How well it ranks similar crystals hasn't been tested.", "Spin–orbit coupling is left out, which can move the gradients at and beside Sb. In our tests it moved some heavy elements' by next to nothing, and Bi's in Bi₂Se₃ by over half.", "The remaining notes are on the crystal's structure and ground state.", "The gap in r²SCAN+rVV10 is typically 20 to 30% too narrow, by our tests."], "structure": {"cell": {"a": 15.302, "b": 3.91, "c": 11.586, "beta": 124.03}, "sites": [["Sb", "4i", 0.1174, 0, 0.4148], ["Sb", "4i", 0.1868, 0, 0.0783], ["S", "4i", 0.168, 0, 0.8527], ["S", "4i", 0.2874, 0, 0.6442], ["S", "4i", 0.4187, 0, 0.4486], ["S", "4i", 0.4686, 0, 0.0597]], "relaxed_in": "r²SCAN+rVV10", "starting_structure": "a calculated one from the Open Quantum Materials Database"}, "values": {"sites": {"Sb1": {"isomer_shift_mm_per_s": -6.1, "quadrupole_coupling_mm_per_s": 9.3, "Vzz_1e21_V_per_m2": -21.2, "asymmetry": 0.12, "Vzz_axis": "towards a neighbouring S"}, "Sb2": {"isomer_shift_mm_per_s": -6.17, "quadrupole_coupling_mm_per_s": 9.39, "Vzz_1e21_V_per_m2": -21.4, "asymmetry": 0.13, "Vzz_axis": "along c (towards a neighbouring S)"}}, "mean_isomer_shift_mm_per_s": -6.14}, "ground_state": {"method": "r²SCAN+rVV10", "program": "dft", "energy_above_hull_meV_per_atom": 7, "magnetic_order": "none"}, "notes_on_the_results": {"notes": ["By Löwdin's projections, Sb1's valence shell holds 1.88 s and 2.38 p electrons, of which the p orbital along the axis of Vzz holds 0.89 electrons, and the two across it 0.74 each on average; Sb2's valence shell holds 1.88 s and 2.37 p electrons, of which the p orbital along the axis of Vzz holds 0.88 electrons, and the two across it 0.74 each on average. These counts move charge from anions to cations, so they compare only between sites with like neighbours, and to about 0.03 electron. In our tests an imbalance of under 0.2 electron followed the gradient poorly. In a few test crystals an s electron was worth about −19 mm/s of shift, and a p electron +1."]}, "run_times": {"this_property": ["r²SCAN+rVV10 single point with electric field gradients (12 atoms, 144 k-points): 7 s on 16 vCPUs (AMD EPYC).", "r²SCAN+rVV10 single point (12 atoms, 144 k-points): 9 s on 16 vCPUs (AMD EPYC).", "Together these used 4.3 vCPU-minutes."]}}